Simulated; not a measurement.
{"formula": "Ag2NiPdF6", "space_group": "P-1", "property": "electric field gradients and quadrupole couplings", "method": {"name": "r²SCAN+U (U = 2.4 eV on Ni)", "program": "our DFT code", "known_error": "In our tests on 74 crystals, none a known magnet or with a U, 83 quadrupole couplings lay typically 10% from the measured ones, but small ones can be far off, and in four salts with nearly degenerate d orbitals Fe's Mössbauer splittings were mostly 1.6 to 3 times too large."}, "notes": ["The gradients are for atoms at rest. Vzz is the tensor's principal value of largest size. A coupling is the size of eQVzz/h, for the isotope's tabulated quadrupole moment Q (Stone, IAEA, INDC(NDS)-0833, 2021). A site's number counts its element's sites in the structure's order.", "The gradients are those of the magnetic state, whose order, uneven filling of the orbitals or slight distortion can give a site a gradient or an asymmetry that the structure's symmetry forbids. Where it makes a site's atoms differ, the largest is given. An NQR line leaves out the hyperfine field of that order, which would split it.", "The remaining notes are on the crystal's structure and ground state.", "In our tests on five chlorides and bromides, the gap in r²SCAN with a U was up to 1.5 eV too narrow. We have tested no fluoride, whose gap may be several eV too narrow.", "r²SCAN+U can choose the wrong magnetic order, or give one to a crystal that really has none."], "caution": "Some of these results are doubtful; see the notes after them.", "structure": {"cell": {"a": 5.947, "b": 6.511, "c": 7.319, "alpha": 85.77, "beta": 83.37, "gamma": 72.38}, "sites": [["Ag", "2i", 0.0125, 0.5504, 0.2374], ["Ag", "2i", 0.4332, 0.0872, 0.246], ["Ni", "1a", 0, 0, 0], ["Ni", "1h", 0.5, 0.5, 0.5], ["Pd", "1b", 0, 0, 0.5], ["Pd", "1e", 0.5, 0.5, 0], ["F", "2i", 0.1166, 0.2407, 0.0397], ["F", "2i", 0.1255, 0.0335, 0.7324], ["F", "2i", 0.2542, 0.3677, 0.4625], ["F", "2i", 0.309, 0.7963, 0.4224], ["F", "2i", 0.3364, 0.8114, 0.042], ["F", "2i", 0.3613, 0.5436, 0.7631]], "relaxed_in": "r²SCAN+U (U = 2.4 eV on Ni)", "starting_structure": "a calculated one from the Alexandria database"}, "values": {"sites": {"Ag1": {"Vzz_1e21_V_per_m2": 5.79, "asymmetry": 0.94}, "Ag2": {"Vzz_1e21_V_per_m2": -1.0, "asymmetry": 0.79}, "Ni1": {"Vzz_1e21_V_per_m2": -6.07, "asymmetry": 0.16, "Vzz_axis": "towards a neighbouring F", "isotope": "61Ni", "quadrupole_coupling_size_MHz": 23.8, "highest_NQR_line_MHz": 11.9}, "Ni2": {"Vzz_1e21_V_per_m2": -4.59, "asymmetry": 0.05, "Vzz_axis": "towards a neighbouring F", "isotope": "61Ni", "quadrupole_coupling_size_MHz": 18.0, "highest_NQR_line_MHz": 9.0}, "Pd1": {"Vzz_1e21_V_per_m2": null}, "Pd2": {"Vzz_1e21_V_per_m2": null}, "F1": {"Vzz_1e21_V_per_m2": -6.25, "asymmetry": 0.82}, "F2": {"Vzz_1e21_V_per_m2": 13.1, "asymmetry": 0.4}, "F3": {"Vzz_1e21_V_per_m2": 4.2, "asymmetry": 0.44}, "F4": {"Vzz_1e21_V_per_m2": 14.4, "asymmetry": 0.52}, "F5": {"Vzz_1e21_V_per_m2": 13.6, "asymmetry": 0.32}, "F6": {"Vzz_1e21_V_per_m2": 15.0, "asymmetry": 0.4}}}, "ground_state": {"method": "r²SCAN+U", "program": "our DFT code", "energy_above_hull_meV_per_atom": 30, "magnetic_order": "ferromagnetic", "kind_of_order_is_decided_in_this_method": false}, "notes_on_the_results": {"notes": ["In 10²¹ V/m², Vzz comes out as −27.9 (asymmetry 0.06) at Pd1 and −26.9 (asymmetry 0.05) at Pd2. That isn't given as a value, since it's what is left of large parts that cancel, on which our codes have disagreed.", "By Löwdin's projections, Ni1's d orbitals hold 8.18 electrons, and dxy + dx²−y² − (dxz + dyz)/2 − dz² is −0.03, with z along the axis of Vzz; Ni2's d orbitals hold 8.18 electrons, and dxy + dx²−y² − (dxz + dyz)/2 − dz² is −0.03, with z along the axis of Vzz. These counts move charge from anions to cations, so they compare only between sites with like neighbours, and to about 0.03 electron. A positive imbalance makes Vzz more positive, but uneven p orbitals, which aren't counted, often outweigh it.", "The gradient at Ni1 and Ni2 is less sure than the known error says. In our repeats of gradients over 0.3 × 10²¹ V/m² that passed our other checks, our DFT code's and VASP's sizes differed by over a quarter at 17 of 48 sites of Ni and 12 of 44 of Ir, against 4% of all others.", "Where the asymmetry is near 1, Vzz's sign and axis say little.", "The remaining notes are on the crystal's structure and ground state.", "The magnetic order is undecided, since the lowest states are too close to rank with confidence."]}, "run_times": {"this_property": ["Our DFT code, r²SCAN+U single point with electric field gradients (20 atoms, 160 k-points, spin-polarised): 75 s on 16 vCPUs (AMD EPYC).", "Our DFT code, r²SCAN+U single point (20 atoms, 160 k-points, spin-polarised): 81 s on 16 vCPUs (AMD EPYC).", "Together these used 42 vCPU-minutes."]}}